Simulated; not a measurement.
{"formula": "YH2Br", "space_group": "P-3m1", "property": "phonon spectrum", "method": {"name": "harmonic phonons by finite displacements in r²SCAN+rVV10", "program": "The DFT code for the forces and phonopy 4.13 for the interpolation, with our own scripts for the force constants and sums", "known_error": "In our tests of r²SCAN on insulators without moments, the highest optical frequency at Γ, without any longitudinal shift, was typically 1.3% from the measured one (91 crystals) and the entropy at 298 K 1.2% (62), with nine in ten within about 6 and 4%, but one soft polar mode was 30% too low."}, "notes": ["The force constants are from frozen waves at 8 distinct wavevectors, on a superlattice that is at least 14 Å across.", "The LO–TO splitting is from Born charges and ε∞ found by perturbation theory with r²SCAN.", "The optical frequencies at Γ are without the shift of the longitudinal modes.", "The sums over the modes are given whether or not the crystal survives to each temperature, and leave out anharmonicity and thermal expansion.", "An instability between the calculated wavevectors could be missed, as could a weak one to a uniform strain.", "The Debye temperature is that of a Debye spectrum with the same mean frequency, and can lie far from the usual one, which rests on the sound waves.", "The dispersion's lines are in the reciprocal axes of the conventional cell, and run from Γ up to the wave that doubles the primitive cell. A point with * is interpolated, which is least sure for the lowest branches, and can make a real mode imaginary. At ζ = 0 the longitudinal modes have their shift for that direction.", "The remaining notes are on the crystal's structure and ground state.", "The gap in r²SCAN+rVV10 is typically 20 to 30% too narrow, by our tests."], "values": {"has_imaginary_modes": false, "highest_frequency_cm-1": 1325, "optical_frequencies_at_gamma_cm-1": [53, 53, 110, 131, 131, 140, 140, 204, 241, 664, 664, 673, 790, 824, 824, 1185, 1201, 1238, 1238, 1246, 1246], "highest_longitudinal_frequency_at_gamma_cm-1": 1325, "frequencies_at_zone_boundary_cm-1": {"A": [16, 16, 35, 50, 50, 101, 132, 132, 140, 140, 217, 241, 664, 664, 683, 790, 824, 824, 1185, 1238, 1238, 1246, 1246, 1264], "M": [101, 104, 106, 116, 133, 137, 146, 146, 171, 186, 229, 236, 588, 681, 703, 886, 908, 971, 1106, 1160, 1221, 1239, 1309, 1316], "L": [102, 103, 103, 118, 132, 139, 146, 146, 170, 186, 231, 235, 587, 682, 703, 886, 908, 971, 1106, 1159, 1221, 1239, 1309, 1316]}, "dispersion_cm-1": {"(ζ, 0, 0)": {"ζ = 0": [0, 0, 0, 53, 53, 110, 131, 140, 140, 142, 204, 241, 664, 673, 790, 824, 824, 860, 1185, 1201, 1238, 1238, 1246, 1325], "ζ = 1/8*": [26, 41, 63, 67, 81, 105, 133, 142, 151, 162, 201, 233, 663, 669, 763, 834, 837, 904, 1152, 1181, 1235, 1246, 1277, 1326], "ζ = 1/4": [58, 75, 82, 100, 115, 117, 138, 143, 172, 194, 200, 215, 635, 681, 729, 860, 869, 944, 1107, 1173, 1230, 1243, 1304, 1323], "ζ = 3/8*": [89, 95, 98, 109, 132, 135, 144, 145, 172, 195, 218, 226, 602, 695, 697, 881, 898, 964, 1097, 1165, 1224, 1240, 1310, 1319], "ζ = 1/2": [101, 104, 106, 116, 133, 137, 146, 146, 171, 186, 229, 236, 588, 681, 703, 886, 908, 971, 1106, 1160, 1221, 1239, 1309, 1316]}, "(ζ, ζ, 0)": {"ζ = 0": [0, 0, 0, 53, 53, 110, 131, 140, 140, 142, 204, 241, 664, 673, 790, 824, 824, 860, 1185, 1201, 1238, 1238, 1246, 1325], "ζ = 1/6*": [66, 86, 92, 102, 121, 123, 145, 151, 174, 199, 200, 209, 583, 716, 744, 813, 895, 963, 1097, 1169, 1232, 1244, 1307, 1318], "ζ = 1/4": [96, 105, 107, 117, 133, 137, 162, 172, 173, 184, 210, 217, 498, 681, 801, 808, 891, 991, 1102, 1156, 1234, 1242, 1307, 1308], "ζ = 1/3*": [106, 109, 109, 124, 138, 138, 168, 168, 184, 195, 206, 206, 447, 669, 825, 825, 852, 1001, 1132, 1132, 1238, 1238, 1305, 1305], "ζ = 1/2": [101, 104, 106, 116, 133, 137, 146, 146, 171, 186, 229, 236, 588, 681, 703, 886, 908, 971, 1106, 1160, 1221, 1239, 1309, 1316]}, "(0, 0, ζ)": {"ζ = 0": [0, 0, 0, 53, 53, 110, 131, 131, 140, 140, 215, 241, 664, 664, 683, 790, 824, 824, 1185, 1238, 1238, 1246, 1246, 1264], "ζ = 1/8*": [6, 6, 13, 52, 52, 108, 131, 131, 140, 140, 215, 241, 664, 664, 683, 790, 824, 824, 1185, 1238, 1238, 1246, 1246, 1264], "ζ = 1/4*": [11, 11, 24, 51, 51, 106, 131, 131, 140, 140, 216, 241, 664, 664, 683, 790, 824, 824, 1185, 1238, 1238, 1246, 1246, 1264], "ζ = 3/8*": [14, 14, 32, 50, 50, 103, 131, 131, 140, 140, 217, 241, 664, 664, 683, 790, 824, 824, 1185, 1238, 1238, 1246, 1246, 1264], "ζ = 1/2": [16, 16, 35, 50, 50, 101, 132, 132, 140, 140, 217, 241, 664, 664, 683, 790, 824, 824, 1185, 1238, 1238, 1246, 1246, 1264]}}, "density_of_states": {"bin_width_cm-1": 100, "percent_of_modes": [9, 32, 8, 0, 1, 2, 5, 5, 8, 5, 1, 7, 9, 8]}, "mean_frequency_cm-1": 573, "mean_frequency_by_element_cm-1": {"Y": 167, "H": 1002, "Br": 123}, "debye_temperature_of_the_mean_frequency_K": 1100, "widest_gap_cm-1": 205, "branch_groups": [{"branches": 12, "range_cm-1": [0, 241], "kinetic_energy_percent": {"Br": 50, "Y": 50}}, {"branches": 6, "range_cm-1": [446, 1001], "kinetic_energy_percent": {"H": 99}}, {"branches": 6, "range_cm-1": [1093, 1325], "kinetic_energy_percent": {"H": 100}}], "zero_point_energy_meV_per_atom": 106.6, "vibrational_free_energy_meV_per_atom": {"50 K": 106, "100 K": 104, "200 K": 93, "298 K": 76, "600 K": -4, "1000 K": -159}, "vibrational_entropy_J_per_K_mol_atoms": {"50 K": 1.9, "100 K": 6.5, "200 K": 13.9, "298 K": 19.2, "600 K": 31.5, "1000 K": 42.5}, "isochoric_heat_capacity_J_per_K_mol_atoms": {"50 K": 4.2, "100 K": 8.9, "200 K": 12.3, "298 K": 14.8, "600 K": 20.2, "1000 K": 22.9}, "isochoric_specific_heat_at_298_K_J_per_g_K": 0.346, "mean_on_site_force_constant_N_per_m": {"Y": 182, "H": 63, "Br": 81}, "rms_displacement_along_one_axis_at_298_K_Å": {"Y": 0.081, "H": 0.151, "Br": 0.099}, "rms_displacement_along_one_axis_at_0_K_Å": {"Y": 0.037, "H": 0.136, "Br": 0.044}, "rms_displacement_by_axis_at_298_K_Å": {"Y": {"c": 0.093, "perpendicular to c": 0.075}, "H": {"c": 0.166, "perpendicular to c": 0.143}, "Br": {"c": 0.096, "perpendicular to c": 0.1}}}, "structure": {"cell": {"a": 3.742, "c": 10.302}, "sites": [["Y", "2d", "1/3", "2/3", 0.1553], ["H", "2c", 0, 0, 0.1365], ["H", "2d", "1/3", "2/3", 0.9401], ["Br", "2d", "1/3", "2/3", 0.6565]], "relaxed_in": "r²SCAN+rVV10", "starting_structure": "a calculated one from the Alexandria database"}, "ground_state": {"method": "r²SCAN+rVV10", "program": "dft", "energy_above_hull_meV_per_atom": 0, "magnetic_order": "none"}, "notes_on_the_results": {"notes": ["The zone's boundary is listed only where a wave doubles the cell. The softest mode there has 53% of its kinetic energy on Y and 45% on Br, and moves the atoms mostly perpendicular to c."]}, "run_times": {"this_property": ["r²SCAN+rVV10 single point (8 atoms, 288 k-points): 13 s on 4 vCPUs (Intel Xeon).", "r²SCAN+rVV10 single point, 56 runs: from 5 s (8 atoms, 288 k-points) to 49 s (32 atoms, 72 k-points) on 16 vCPUs, summing to 16 min.", "r²SCAN DFPT permittivity and Born charges with their ground state (8 atoms, 144 k-points, further k-points of its own for the field's response): 9 s on 16 vCPUs (AMD EPYC).", "phonopy, phonon spectrum and thermal properties from given force constants (8 atoms): 3 s on 4 vCPUs (AMD EPYC).", "phonopy, phonon density of states from given force constants (8 atoms): 2 s on 4 vCPUs (AMD EPYC).", "phonopy, phonon dispersion from given force constants (8 atoms): 2 s on 4 vCPUs (AMD EPYC).", "Together these used 4.4 vCPU-hours."]}}